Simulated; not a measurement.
{"material": "amorphous SiO₂/largely crystalline HfO₂ with an oxide layer of 50% Ba and 50% V", "family": "dipole layers between amorphous silica and largely crystalline hafnia", "design": {"dopant": "Ba", "codopant": "V", "share": 50}, "added_cations_1e14_per_cm2": {"Ba": 3.63, "V": 3.63}, "method": "Learned potentials made this structure. NEP89 quenched the two films, and PET-MAD relaxed them, and then, with every mass set to 25 u, melted the middle of the stack at 5000 K, held it at 3200 K for 4.5 ps, cooled it to 1400 K in 9 ps and then to 100 K, and relaxed it. r²SCAN at 500 eV (PAW, Γ point, dipole correction) then relaxed it for up to 12 steps, towards 0.12 eV/Å. Atoms tagged 0 stayed where the potentials put them, and those tagged 2 moved as one body. The undoped stacks' and crystalline oxides' values were calculated beforehand in the DFT code, with the same PAW files. A threshold shift is the vacuum step of a blank, which is the same stack with a layer of HfO₂, less this stack's.", "check_against_measurements": "This method missed its check: for six elements, differences between mean shifts were 0.32 V off, where 0.25 was allowed and predicting no change gives 0.44. That supports a large change's direction, and not its size. The other quantities are unchecked. No measured shift was compared for Ba. No measured shift was compared for V.", "limits": "There is no silicon channel, gate metal or fixed charge, and the layer was put at the interface by hand. The potentials have no explicit long-range electrostatics. PET-MAD's energies favour large dipoles more than r²SCAN's do, so it probably exaggerates differences between layers. The slab's free faces can set its gap. The melt's height is fixed by an assumed volume for each oxide, which the added thickness mostly repeats.", "note": "This is one small glass. Its step scatters from glass to glass by 0.6 to 1.2 V, depending on the layer, so only the mean of many is a prediction. A state's shares are as the DFT code divides it among the atoms, and another division would give other shares.", "zero_of_the_shifts": "The blank only adds HfO₂ to HfO₂, which should shift nothing, yet its vacuum step lies 0.26 ± 0.05 V from that of the stack with no layer, for an unknown cause. So the zero of these shifts is unsure by about that much, and those from the blank were mostly more negative than the measured ones.", "threshold_shift_of_all_cells_V": {"mean": -0.621, "standard_error": 0.083, "cells": 127, "mean_from_the_stack_with_no_layer": -0.362}, "r2SCAN": {"vacuum_step_hafnia_less_silica_eV": -0.758, "slab_gap_eV": 1.836, "highest_filled_state_shares": {"O": 0.93, "Si": 0.06, "Hf": 0.0, "V": 0.0, "Ba": 0.01}, "lowest_empty_state_shares": {"O": 0.25, "Si": 0.0, "Hf": 0.03, "V": 0.72, "Ba": 0.0}, "threshold_shift_V": -0.902, "largest_force_left_eV_per_angstrom": 0.118, "dopants": {"Ba": {"effective_coordination_number": 5.22, "oxygen_bond_angstrom": 2.681, "share_of_its_oxygens_on_Si": 0.42, "share_of_its_oxygens_on_Hf": 0.47}, "V": {"effective_coordination_number": 3.94, "oxygen_bond_angstrom": 1.733, "share_of_its_oxygens_on_Si": 0.06, "share_of_its_oxygens_on_Hf": 0.82}}, "Si_O_Si_bridges": 45, "oxygens_on_one_Si": 6, "O_O_bonds": 0}, "structure_from_the_learned_potentials": {"cell_angstrom": [10.5, 10.5, 30.0], "elements": "O O O O O O Si O O O O Si O Si O O O O O O Si Si O O O Si O O Si Si O O Si O O O Si Si O O O Si O Si O Si O O O O O Si Si Si O O Si Si O Si O Si O Si O O O Si O O O Si O Hf Hf O O Hf O Hf Hf O O Hf O O Hf O O O O O Hf Hf Hf O O O O O O Hf O Hf O O O Hf O Hf O Hf Hf Hf O O Hf O O O O O O Hf O O O O O O O O Hf O O O Hf Hf O O Hf Hf O O O O V O O O V Ba O V Ba O O O O Ba V O O O Ba O", "tags": "0111001010010010101010111001010000101100101101000110011100100100110111011222112211222222211111112221222212221112211111212111122211211221212221111111111111111111111111", "positions_angstrom": [[5.513, 0.102, 5.648], [9.79, 0.694, 10.029], [10.457, 6.449, 12.315], [6.282, 7.071, 10.634], [1.048, 9.253, 6.411], [4.401, 6.578, 8.536], [4.332, 3.469, 9.747], [0.268, 1.223, 5.607], [9.106, 3.758, 13.115], [9.171, 1.807, 7.593], [7.974, 6.078, 5.478], [4.294, 2.044, 13.373], [6.774, 4.021, 6.457], [9.333, 6.546, 8.22], [7.044, 2.609, 10.706], [2.059, 8.61, 8.725], [9.424, 8.893, 11.357], [5.366, 3.629, 8.538], [9.568, 6.747, 9.828], [2.837, 3.448, 9.098], [5.182, 7.624, 9.531], [8.251, 4.642, 6.257], [4.506, 2.085, 10.548], [6.894, 3.784, 14.544], [4.653, 2.042, 14.931], [6.03, 10.327, 8.662], [4.247, 4.987, 6.494], [6.249, 0.136, 10.23], [10.263, 1.562, 8.745], [2.538, 8.748, 10.234], [8.074, 7.434, 7.666], [4.642, 2.486, 6.239], [9.298, 1.867, 5.973], [9.106, 3.44, 5.535], [0.724, 0.08, 12.247], [2.879, 0.58, 6.147], [5.984, 1.536, 11.07], [1.158, 5.313, 12.492], [4.71, 0.629, 8.121], [7.489, 8.835, 5.552], [2.992, 1.093, 13.066], [4.408, 0.924, 6.531], [1.346, 7.992, 10.988], [2.105, 0.752, 11.752], [7.22, 0.104, 7.608], [4.031, 5.029, 12.291], [5.75, 8.758, 8.425], [9.016, 5.047, 7.646], [2.831, 7.26, 6.591], [1.712, 2.172, 11.125], [2.747, 10.283, 10.662], [1.318, 0.357, 6.527], [1.547, 7.996, 7.317], [1.534, 3.36, 10.074], [4.392, 4.745, 10.732], [1.061, 4.608, 10.982], [7.268, 7.373, 6.232], [4.265, 6.544, 6.914], [8.792, 0.812, 12.581], [5.257, 3.793, 6.926], [1.049, 0.831, 8.064], [6.388, 6.87, 12.309], [5.643, 7.14, 6.272], [7.098, 10.354, 5.996], [5.629, 1.379, 12.679], [3.997, 8.135, 10.501], [0.276, 7.023, 7.6], [9.678, 0.03, 11.57], [7.697, 5.965, 12.66], [0.203, 3.063, 9.194], [8.124, 0.929, 5.335], [10.299, 7.559, 11.123], [0.472, 10.415, 18.906], [0.298, 1.935, 24.235], [0.299, 7.19, 24.233], [5.552, 3.088, 24.656], [9.004, 1.934, 20.135], [4.15, 2.597, 16.881], [9.053, 8.34, 24.658], [9.05, 9.775, 23.129], [0.239, 0.934, 20.55], [9.146, 9.946, 21.012], [2.044, 8.338, 24.659], [7.298, 7.191, 24.238], [7.298, 0.686, 22.648], [3.798, 0.686, 22.646], [2.049, 4.524, 23.136], [5.549, 8.339, 24.665], [9.049, 5.897, 24.606], [7.449, 9.924, 19.211], [3.687, 2.073, 18.765], [4.694, 4.679, 16.612], [6.93, 1.781, 15.303], [1.818, 8.97, 19.236], [5.988, 8.641, 15.104], [8.82, 7.452, 21.132], [7.302, 3.412, 22.842], [3.799, 5.937, 22.651], [0.302, 5.928, 22.654], [9.095, 5.258, 15.377], [0.3, 3.403, 22.844], [3.798, 7.188, 24.238], [5.546, 0.648, 24.603], [2.048, 9.773, 23.128], [1.997, 10.033, 21.012], [0.299, 8.652, 22.835], [2.052, 5.895, 24.608], [5.55, 4.528, 23.132], [1.878, 2.097, 20.483], [3.897, 0.934, 20.433], [8.743, 2.067, 15.866], [5.548, 9.776, 23.134], [9.053, 4.526, 23.135], [7.181, 5.975, 20.53], [5.671, 1.933, 20.442], [6.163, 2.234, 17.063], [2.193, 3.6, 19.114], [5.529, 9.992, 20.975], [2.047, 3.085, 24.664], [2.233, 3.436, 17.054], [3.799, 3.411, 22.847], [7.548, 7.558, 19.071], [1.982, 4.805, 21.014], [3.908, 6.064, 20.518], [5.349, 9.294, 17.18], [9.048, 0.645, 24.602], [3.8, 8.659, 22.849], [0.298, 0.679, 22.65], [6.745, 5.203, 18.518], [9.014, 4.968, 20.835], [7.298, 5.938, 22.654], [2.174, 7.229, 20.236], [5.691, 8.803, 19.244], [9.049, 3.087, 24.661], [5.547, 5.897, 24.606], [5.167, 5.968, 12.879], [7.299, 1.942, 24.231], [0.343, 5.987, 20.46], [7.298, 8.66, 22.847], [2.048, 0.643, 24.6], [3.798, 1.938, 24.232], [7.299, 0.91, 20.584], [3.715, 4.768, 19.089], [3.99, 8.962, 15.095], [0.528, 4.85, 18.815], [2.681, 5.906, 12.457], [8.857, 8.498, 19.834], [6.912, 10.298, 15.156], [3.918, 3.571, 12.978], [4.695, 7.015, 18.367], [3.651, 9.524, 16.698], [0.102, 1.977, 14.243], [6.374, 8.198, 13.199], [5.593, 5.886, 17.395], [8.604, 3.454, 17.943], [3.215, 0.621, 16.586], [10.376, 7.805, 19.213], [5.544, 7.347, 20.68], [6.316, 6.885, 16.175], [8.598, 4.294, 10.689], [8.18, 4.774, 14.045], [3.769, 9.782, 19.12], [1.069, 4.479, 13.832], [5.598, 4.841, 21.064], [1.32, 5.65, 16.119], [2.329, 8.517, 17.27]]}, "structure_after_r2SCAN": {"cell_angstrom": [10.5, 10.5, 30.0], "elements": "O O O O O O Si O O O O Si O Si O O O O O O Si Si O O O Si O O Si Si O O Si O O O Si Si O O O Si O Si O Si O O O O O Si Si Si O O Si Si O Si O Si O Si O O O Si O O O Si O Hf Hf O O Hf O Hf Hf O O Hf O O Hf O O O O O Hf Hf Hf O O O O O O Hf O Hf O O O Hf O Hf O Hf Hf Hf O O Hf O O O O O O Hf O O O O O O O O Hf O O O Hf Hf O O Hf Hf O O O O V O O O V Ba O V Ba O O O O Ba V O O O Ba O", "tags": "0111001010010010101010111001010000101100101101000110011100100100110111011222112211222222211111112221222212221112211111212111122211211221212221111111111111111111111111", "positions_angstrom": [[5.513, 0.102, 5.648], [9.766, 0.721, 10.029], [10.404, 6.452, 12.282], [6.263, 7.052, 10.593], [1.048, 9.253, 6.411], [4.401, 6.578, 8.536], [4.33, 3.479, 9.744], [0.268, 1.223, 5.607], [8.933, 3.732, 13.152], [9.171, 1.807, 7.593], [7.974, 6.078, 5.478], [4.208, 2.074, 13.269], [6.774, 4.021, 6.457], [9.333, 6.546, 8.22], [6.997, 2.674, 10.679], [2.059, 8.61, 8.725], [9.384, 8.913, 11.339], [5.366, 3.629, 8.538], [9.543, 6.759, 9.823], [2.837, 3.448, 9.098], [5.162, 7.635, 9.521], [8.251, 4.642, 6.257], [4.488, 2.091, 10.537], [6.713, 3.832, 14.586], [4.482, 2.071, 14.836], [6.03, 10.327, 8.662], [4.247, 4.987, 6.494], [6.259, 0.164, 10.222], [10.263, 1.562, 8.745], [2.51, 8.753, 10.238], [8.074, 7.434, 7.666], [4.642, 2.486, 6.239], [9.298, 1.867, 5.973], [9.106, 3.44, 5.535], [0.634, 0.12, 12.264], [2.879, 0.58, 6.147], [5.98, 1.562, 11.056], [1.112, 5.318, 12.421], [4.71, 0.629, 8.121], [7.489, 8.835, 5.552], [2.941, 1.099, 12.99], [4.408, 0.924, 6.531], [1.311, 8.001, 10.985], [2.004, 0.768, 11.726], [7.22, 0.104, 7.608], [3.973, 5.066, 12.25], [5.75, 8.758, 8.425], [9.016, 5.047, 7.646], [2.831, 7.26, 6.591], [1.633, 2.188, 11.087], [2.654, 10.295, 10.646], [1.318, 0.357, 6.527], [1.547, 7.996, 7.317], [1.516, 3.376, 10.033], [4.363, 4.778, 10.701], [1.051, 4.653, 10.899], [7.268, 7.373, 6.232], [4.265, 6.544, 6.914], [8.682, 0.814, 12.56], [5.257, 3.793, 6.926], [1.049, 0.831, 8.064], [6.324, 6.903, 12.264], [5.643, 7.14, 6.272], [7.098, 10.354, 5.996], [5.592, 1.433, 12.66], [3.981, 8.162, 10.495], [0.276, 7.023, 7.6], [9.604, 0.055, 11.569], [7.627, 6.01, 12.663], [0.196, 3.08, 9.142], [8.124, 0.929, 5.335], [10.259, 7.584, 11.111], [-0.146, 10.531, 18.498], [-0.341, 2.05, 23.848], [-0.34, 7.305, 23.846], [4.912, 3.204, 24.269], [8.393, 2.071, 19.802], [3.753, 2.737, 16.647], [8.414, 8.455, 24.27], [8.411, 9.89, 22.742], [-0.39, 1.031, 20.158], [8.517, 10.073, 20.626], [1.405, 8.453, 24.272], [6.659, 7.307, 23.851], [6.659, 0.801, 22.261], [3.159, 0.801, 22.259], [1.41, 4.639, 22.749], [4.91, 8.454, 24.278], [8.41, 6.013, 24.219], [6.829, 10.038, 18.845], [3.142, 2.182, 18.461], [4.159, 4.781, 16.198], [6.672, 1.806, 15.333], [1.202, 9.096, 18.817], [5.567, 8.763, 14.877], [8.172, 7.608, 20.772], [6.663, 3.527, 22.454], [3.16, 6.052, 22.264], [-0.337, 6.044, 22.266], [8.924, 5.293, 15.359], [-0.339, 3.518, 22.457], [3.159, 7.303, 23.85], [4.907, 0.763, 24.216], [1.409, 9.888, 22.741], [1.358, 10.117, 20.616], [-0.34, 8.768, 22.448], [1.413, 6.011, 24.22], [4.911, 4.644, 22.745], [1.245, 2.192, 20.109], [3.278, 1.017, 20.092], [8.48, 2.042, 15.914], [4.909, 9.892, 22.747], [8.414, 4.642, 22.748], [6.552, 6.112, 20.162], [5.026, 2.049, 20.192], [5.754, 2.322, 17.021], [1.618, 3.676, 18.743], [4.892, 10.098, 20.588], [1.408, 3.2, 24.277], [1.729, 3.46, 16.712], [3.16, 3.526, 22.46], [6.935, 7.677, 18.681], [1.387, 4.921, 20.63], [3.283, 6.154, 20.134], [4.806, 9.413, 16.848], [8.409, 0.76, 24.214], [3.161, 8.775, 22.461], [-0.341, 0.794, 22.263], [6.119, 5.325, 18.197], [8.395, 5.116, 20.407], [6.659, 6.053, 22.266], [1.565, 7.334, 19.791], [5.081, 8.923, 18.874], [8.41, 3.202, 24.274], [4.908, 6.012, 24.219], [5.11, 5.994, 12.848], [6.66, 2.057, 23.844], [-0.24, 6.119, 20.068], [6.659, 8.775, 22.46], [1.408, 0.758, 24.213], [3.159, 2.053, 23.845], [6.675, 1.057, 20.193], [3.12, 4.882, 18.668], [3.558, 9.105, 14.738], [-0.003, 4.991, 18.432], [2.621, 5.935, 12.435], [8.226, 8.626, 19.457], [6.589, 10.342, 15.072], [3.83, 3.601, 12.902], [4.083, 7.132, 17.924], [3.116, 9.664, 16.328], [-0.033, 1.972, 14.407], [6.221, 8.286, 13.05], [5.029, 5.998, 17.033], [8.175, 3.795, 17.702], [2.71, 0.773, 16.215], [9.757, 7.923, 18.858], [4.895, 7.456, 20.281], [5.855, 6.979, 15.873], [8.622, 4.296, 10.713], [8.013, 4.782, 14.037], [3.15, 9.896, 18.713], [0.945, 4.442, 13.715], [4.968, 4.962, 20.681], [1.076, 5.829, 15.902], [1.745, 8.682, 16.839]]}, "run_times": ["melt and quench of 2 cells with the learned potential PET-MAD, 64 runs (166 atoms): 2,913 to 5,235 s each on 4 vCPUs (AMD EPYC, Intel Xeon).", "r²SCAN relaxation, 128 runs (166 atoms): 122 to 1,188 s each on 16 vCPUs (AMD EPYC, Intel Xeon).", "HSE06 single point, 4 runs (166 atoms): 581 to 1,053 s each on 16 vCPUs (AMD EPYC)."]}